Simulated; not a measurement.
{"formula": "Sr2ScHfAs4", "space_group": "P2/m", "property": "electric field gradients and quadrupole couplings", "method": {"name": "r²SCAN+rVV10", "program": "dft", "known_error": "In our tests on 74 crystals, 83 quadrupole couplings of various elements lay typically 10% from the measured ones, and within 25% four times in five, though small ones can be far off."}, "notes": ["The gradients are for atoms at rest. Vzz is the tensor's principal value of largest size. A coupling is the size of eQVzz/h, for the isotope's tabulated quadrupole moment Q (Stone, IAEA, INDC(NDS)-0833, 2021). A site's number counts its element's sites in the structure's order.", "Spin–orbit coupling is left out, which can move the gradients at and beside Hf. In our tests it moved some heavy elements' by next to nothing, and Bi's in Bi₂Se₃ by over half."], "caution": "Some of these results are doubtful; see the notes after them.", "structure": {"cell": {"a": 7.002, "b": 4.023, "c": 7.387, "beta": 108.23}, "sites": [["Sr", "1a", 0, 0, 0], ["Sr", "1e", 0.5, 0.5, 0], ["Sc", "1f", 0, 0.5, 0.5], ["Hf", "1g", 0.5, 0, 0.5], ["As", "2m", 0.2405, 0, 0.7095], ["As", "2n", 0.2669, 0.5, 0.2903]], "relaxed_in": "r²SCAN+rVV10", "starting_structure": "a calculated one from the Alexandria database"}, "values": {"sites": {"Sr1": {"Vzz_1e21_V_per_m2": -1.5, "asymmetry": 0.13, "isotope": "87Sr", "quadrupole_coupling_size_MHz": 11.1, "highest_NQR_line_MHz": 1.84}, "Sr2": {"Vzz_1e21_V_per_m2": -1.55, "asymmetry": 0.09, "isotope": "87Sr", "quadrupole_coupling_size_MHz": 11.4, "highest_NQR_line_MHz": 1.9}, "Sc": {"Vzz_1e21_V_per_m2": 0.42, "asymmetry": 0.85, "isotope": "45Sc", "quadrupole_coupling_size_MHz": 2.22, "highest_NQR_line_MHz": 0.438}, "Hf": {"Vzz_1e21_V_per_m2": -2.93, "asymmetry": 0.88, "isotope": "177Hf", "quadrupole_coupling_size_MHz": 239, "highest_NQR_line_MHz": 46.9}, "As1": {"Vzz_1e21_V_per_m2": -1.13, "asymmetry": 0.09, "Vzz_axis": "at 53° to its shortest bond (to Hf)", "isotope": "75As", "quadrupole_coupling_size_MHz": 8.53, "highest_NQR_line_MHz": 4.27}, "As2": {"Vzz_1e21_V_per_m2": -1.64, "asymmetry": 0.56, "Vzz_axis": "at 57° to its shortest bond (to Hf)", "isotope": "75As", "quadrupole_coupling_size_MHz": 12.3, "highest_NQR_line_MHz": 6.46}}}, "ground_state": {"method": "r²SCAN+rVV10", "program": "dft", "energy_above_hull_meV_per_atom": 56, "magnetic_order": "none"}, "notes_on_the_results": {"notes": ["At As1, a coarser mesh of k-points changes the gradient by 6%.", "By Löwdin's projections, As1's p orbital along the axis of Vzz holds 1.33 electrons, and the two across it 1.32 each on average; As2's p orbital along the axis of Vzz holds 1.33 electrons, and the two across it 1.31 each on average. These counts move charge from anions to cations, so they compare only between sites with like neighbours, and to about 0.03 electron. In our tests an imbalance of under 0.2 electron followed the gradient poorly.", "At Sr1, Sr2, Sc and Hf, a coarser mesh of k-points may change the gradient by up to a quarter, or by 0.04 × 10²¹ V/m² where it is small.", "Where the asymmetry is near 1, Vzz's sign and axis say little."]}, "run_times": {"this_property": ["r²SCAN+rVV10 single point with electric field gradients, 2 runs (8 atoms): 24 s (972 k-points) and 44 s (1,920 k-points) on 16 vCPUs (AMD EPYC).", "r²SCAN+rVV10 single point (8 atoms, 420 k-points): 19 s on 16 vCPUs (AMD EPYC).", "Together these used 23 vCPU-minutes."]}}